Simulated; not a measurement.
{"formula": "CsIn2PuCl6", "space_group": "P1", "property": "refractive index and optical absorption", "method": {"name": "r²SCAN+rVV10 by independent particles, moved to HSE06's gap, without excitons, local fields, phonons or spin–orbit coupling", "program": "dft", "known_error": "We have no test on magnets, and in our tests on 54 other crystals with direct gaps over 1.2 eV, it missed the refractive index measured below the gap by 3% on average."}, "notes": ["Spin–orbit coupling, which is left out, splits a partly filled f shell, and may change the gap and this spectrum markedly.", "The onsets share the error of HSE06's gap. We have no test on such magnets, and in our tests on four magnetic dioxides of actinides HSE06 missed the measured gap by 0.3 eV on average.", "Coordinates of k are in the reciprocal axes of the conventional cell.", "The remaining notes are on the crystal's structure and ground state.", "A partly filled 5f shell has several states in r²SCAN, and a calculation can end in one that is up to 0.1 eV per atom above the lowest, with another gap and another ranking of the magnetic orders. An order of the 5f electrons can distort a crystal far more here than it really does: in our tests it strained a cubic one by 3.5%.", "r²SCAN puts the filled 5f levels of plutonium too high and the empty ones too low, so the real gap may be much wider than r²SCAN's, as it was by 1.5 to 2 eV in our tests of three dioxides.", "With spin–orbit coupling a gap in r²SCAN+rVV10 is usually too narrow, so it needn't be nearer the real one than the gap without.", "r²SCAN+rVV10 can choose the wrong magnetic order, or give one to a crystal that really has none."], "caution": "Some of these results are doubtful; see the notes after them.", "structure": {"cell": {"a": 6.977, "b": 7.03, "c": 8.448, "alpha": 66.47, "beta": 68.85, "gamma": 60.32}, "sites": [["Cs", "1a", 0, 0, 0], ["In", "1a", 0.2852, 0.248, 0.2228], ["In", "1a", 0.8615, 0.6858, 0.7246], ["Pu", "1a", 0.5982, 0.3731, 0.5175], ["Cl", "1a", 0.0282, 0.1358, 0.5689], ["Cl", "1a", 0.2434, 0.5936, 0.3548], ["Cl", "1a", 0.4915, 0.5899, 0.7652], ["Cl", "1a", 0.5057, 0.0706, 0.8321], ["Cl", "1a", 0.6803, 0.0123, 0.4129], ["Cl", "1a", 0.8055, 0.5559, 0.1927]], "relaxed_in": "r²SCAN+rVV10", "starting_structure": "a calculated one from the Alexandria database"}, "values": {"refractive_index_at_long_wavelengths": 1.81, "electronic_permittivity": 3.29, "refractive_index_at_589_nm": 1.85, "refractive_index_at_589_nm_by_polarisation": {"at 13° from b": 1.83, "at 42° from c": 1.86, "at 33° from a": 1.87}, "birefringence_at_long_wavelengths": 0.042, "birefringence_at_589_nm": 0.046, "abbe_number": 30, "onset_of_direct_absorption_at_1_per_μm_eV": 3.96, "onset_above_band_gap_eV": 0.81, "onset_of_direct_absorption_at_10_per_μm_eV": 5.69, "direct_absorption_at_589_nm_per_μm": 0, "efficiency_of_an_ideal_solar_cell_0.5_μm_thick_by_direct_absorption_percent": 0.5}, "ground_state": {"method": "r²SCAN+rVV10", "program": "dft", "energy_above_hull_meV_per_atom": 76, "magnetic_order": "ferromagnetic", "kind_of_order_is_decided_in_this_method": false}, "notes_on_the_results": {"notes": ["Every transition is moved up by 2.18 eV, which makes the least direct gap 3.19 eV, as in HSE06. The band gap in HSE06 is 3.16 eV, and without phonons nothing is absorbed between the two.", "The transition across r²SCAN+rVV10's least direct gap, at the zone-boundary point k = (0.5, 0.5, 0.5), is forbidden or nearly so: its Kane energy 2|p|²/m is under 0.01 eV. The first transition at that point whose mean Kane energy is 1 eV or more lies 2.96 eV higher.", "Direct absorption that is under 1 per μm, but can still matter in a thick piece, begins at the least direct gap of 3.19 eV.", "Some polarisation reaches 1 per μm at 3.45 eV, but from 3.49 to 3.93 eV none does, and only at 3.99 eV do they all. The first polarisation lies at 47° from a and the last at 11° from b, 81° apart. In between, the strongest absorption falls back to 0.00 per μm, at 3.63 eV.", "Up to 10 eV, the mean ε₂, smoothed by 0.1 eV, has peaks of 0.19 at 4.5 eV, 4.9 at 6.4 eV and 3.9 at 8.7 eV.", "Sunlight (AM1.5G) offers 1.2 mA/cm² above the band gap of 3.16 eV, of which a film 500 nm thick on a mirror, with no reflection at its front, absorbs 0.2. With only the radiative loss of a perfect absorber with that gap, a film's efficiency would be 0.5%. That is as uncertain as the absorption near the edge.", "The shift exceeds the gap that it corrects, so the strength of the absorption near the edge is uncertain. Where that absorption is strong, the index is uncertain too, even at long wavelengths. In a magnet one shift for all transitions is crude, and those within an ion's own shell, which colour many such crystals, are missing. With Pu, spin–orbit coupling could lower the edge by anything from almost nothing to about 1.2 eV, and no value from this spectrum is corrected for that. If p, d or f levels of Pu form a band edge, spin–orbit coupling mixes them, which can brighten a weak or forbidden transition, though not one that parity forbids, and can shrink the spread between polarisations. r²SCAN+rVV10 misplaces the f levels of Pu, so the transitions from or to them are unreliable.", "A weaker band lies below the main absorption, and the onset at 1 per μm may be either's.", "The remaining notes are on the crystal's structure and ground state.", "The crystal's relaxation began in space group R3 with 10 atoms in the primitive cell, and didn't keep that symmetry.", "The ground state's moments on plutonium are the spins alone, without the orbital moments that spin–orbit coupling brings. The real moments on plutonium, and their order, may be quite different, or they may vanish.", "The magnetic order is undecided, since the lowest states are too close to rank with confidence."]}, "run_times": {"this_property": ["HSE06 single point with band energies, 2 runs (10 atoms, 3×3×3 k-mesh, bands at 8 k-points, spin-polarised): 9.7 to 13 min each on 16 vCPUs (Intel Xeon).", "PBEsol+U single point, 2 runs (10 atoms, 12 k-points, spin-polarised): 21 to 77 s each on 4 vCPUs (Intel Xeon).", "PBEsol+U search for the lowest filling of the orbitals (10 atoms, 12 k-points, spin-polarised, light settings): 71 s on 4 vCPUs (Intel Xeon).", "r²SCAN+rVV10 single point with independent-particle optics, 2 runs (10 atoms, 144 k-points, spin-polarised): 3.2 min (1 k-point for the optics, 29 empty bands) and 27 min (69 empty bands, k·p interpolation between the k-points) on 16 vCPUs.", "Together these used 14 vCPU-hours."]}}